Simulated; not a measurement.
{"fragment": "Ir(Me-amd)(CO)", "formula": "IrC5H9N2O", "abbreviations": {"Me-amd": "N,N'-dimethylacetamidinate, C4H9N2"}, "face": "IrAl(110)", "about": "Part of a network of reactions for the thermal atomic layer deposition of IrAl on itself. The slab was cut from the crystal at rev-vdW-DF2's lattice (a = 3.006 Å), and is 6.5 Å thick, with its lowest 50% of atoms held and Al and Ir outermost. In rev-vdW-DF2 it had the lowest surface energy, by only 1 to 3%, of 8 endings of 5 low-index faces that aren't polar, each in its smallest cell, at chemical potentials midway between those of the film's equilibria with its two neighbouring solids. In rev-vdW-DF2's tests of this slab with Cl, CO and an adatom, a finer k-mesh than the energies' moved an energy of adsorption by up to 0.04 eV (2.2%), a wider cell (where the site was the same) by 0.02 eV (1.0%), and more held layers by 0.08 eV (4.1%), where the percentages are of those energies' mean size.", "method": "Plane-wave PAW DFT. rev-vdW-DF2 made the structures and vibrations, from starts that learned potentials proposed, and r²SCAN+rVV10, optB88-vdW and RPBE are single points on those structures. optB88-vdW is close kin to rev-vdW-DF2, so their agreement shows little, and RPBE has no dispersion, so it binds large fragments too weakly. A star marks what is adsorbed. Each fragment is alone in its cell on a clean face, where a film that grows is crowded and rough. Energies are electronic, with no zero-point energy unless they say so. The slab is Al32Ir32, with its lowest 32 atoms held, in a cell of 1.02 nm² by 25 Å, with a dipole correction. Its k-mesh is 2×2 shifted for structures and 3×3 for energies, which are extrapolated from a Gaussian smearing of 0.2 eV. Each energy had a search for lower electronic states. rev-vdW-DF2's also tested for a magnet, and the other methods have spin only where it found one. Free molecules and solids were relaxed in rev-vdW-DF2 too, in cells and meshes of their own, and each method has one cutoff for them and the slab. Atoms count as bonded within 1.22 times the sum of their covalent radii plus 0.1 Å, and hollows of different stacking aren't told apart. Wavenumbers are with the slab held still, so by the reduced mass the stretch of a bond to one of its atoms is too low, by up to about half where that atom is much the lighter.", "search": "The learned potential PET-MAD relaxed 112 starts, which were made by docking it at random sites. It then tried 96 changes to the lowest. Another learned potential relaxed 144 more starts. DFT relaxed 4 of the proposed structures.", "known_errors": ["Against 9 binding energies of H, O and small molecules on Ru, Rh and Ir, derived from measurements, the mean absolute error was 0.33 eV (29% of the mean size) in rev-vdW-DF2, 0.49 (43%) in r²SCAN+rVV10, 0.33 (29%) in optB88-vdW and 0.29 (25%) in RPBE. In rev-vdW-DF2, all of them were too strong. RPBE's error is mostly that of NH₃ and two alkanes, which it binds too weakly or not at all. In rev-vdW-DF2, 7 differences between them of over 0.2 eV (0.61 on average) were 25% off, and 100% had the right sign. So rev-vdW-DF2 missed our pass mark (0.2 eV and 25%, with differences under 50% off and 85% right in sign). Trends between faces are barely tested. No measured case had a halogen, a precursor or a large ligand, or was on Mo or a compound.", "In all 26 whole reactions that were checked against tabulated enthalpies (of metal halides, carbonyls and RuO₄), all four methods put the way from the gaseous precursor to the film too far uphill, by a mean 1.6 to 1.9 eV a molecule (47% to 57% of the mean size). Their spread doesn't show this error, and how it's shared among the steps is unknown.", "A random 75 early fragments were searched again, about three times as hard and from another seed. In rev-vdW-DF2 that found a state over 0.1 eV lower (3% of a mean formation energy) in 6 of them, by at most 0.8 eV. The larger ones among them had had about 50 to 65 starts on PET-MAD, where later ones have 112."], "formation_energy_eV": {"reaction": "Ir(solid) + 5 CH4(g) + 2 NH3(g) + H2O(g) → Ir(Me-amd)(CO)* + 9.5 H2(g)", "rev-vdW-DF2": 4.7, "r²SCAN+rVV10": 5.25, "optB88-vdW": 4.46, "RPBE": 7.06, "range": "2.60 eV, 48% of their mean size (0.79 eV without RPBE)", "signs": "agree"}, "in_rev-vdW-DF2": {"bonded": "Ir to 2 Al and 2 Ir; N to 1 Ir (×2)", "bonds_to_the_slab_Å": {"Ir1–Al(s)": [2.41, 2.42], "Ir1–Ir(s)": [2.76, 2.85], "N6–Ir(s)": [2.13], "N12–Ir(s)": [2.18]}, "own_bonds_Å": {"C2–N6": 1.48, "N6–C7": 1.32, "C7–C8": 1.51, "Ir1–N12": 2.13, "C7–N12": 1.4, "N12–C13": 1.49, "Ir1–C17": 1.85, "C17–O18": 1.17}, "bader_charge_e": -1.18, "bader_charges_e": {"Ir1": -0.6, "C2": 0.3, "N6": -1.07, "C7": 0.92, "C8": 0.03, "N12": -1.0, "C13": 0.29, "C17": 0.86, "O18": -1.14}, "work_function_eV": {"clean": 5.22, "with_it": 4.14}, "d_band_centre_of_the_bonded_atoms_when_clean_eV": -1.69, "largest_move_of_a_slab_atom_Å": 0.21, "wavenumbers_cm-1": "48 56 61 97 105 110 125 130 157 166 207 219 246 273 289 376 395 424 476 482 521 530 544 616 795 952 995 1005 1076 1079 1093 1103 1130 1259 1352 1377 1395 1405 1415 1431 1440 1450 1472 1495 1928 2902 2908 2944 2982 2996 3014 3023 3039 3075", "poses_and_their_eV_above_it_on_the_structures_mesh": [["Ir to 2 Al and 2 Ir; N to 1 Ir (×2)", 0.0], ["Ir to 2 Al and 2 Ir; N to 1 Al; N to 1 Ir", 0.07], ["Ir to 2 Al and 2 Ir; N to 1 Al and 1 Ir", 0.5]], "structure_Å": "Ir1 0.00 0.00 1.66; C2 4.01 1.98 2.81; H3 4.69 2.53 2.16; H4 3.29 2.71 3.23; H5 4.59 1.53 3.63; N6 3.31 0.95 2.02; C7 2.60 0.07 2.69; C8 2.56 0.14 4.20; H9 3.44 -0.35 4.64; H10 2.54 1.18 4.55; H11 1.66 -0.35 4.59; N12 1.86 -0.95 2.08; C13 1.78 -2.22 2.85; H14 1.09 -2.89 2.32; H15 1.39 -2.07 3.87; H16 2.78 -2.69 2.90; C17 -1.28 0.85 2.69; O18 -2.07 1.37 3.36; Al(s) 0.85 1.39 -0.11; Al(s) -0.99 -1.38 -0.06; Ir(s) 1.77 -1.20 -0.09; Ir(s) -1.79 1.20 -0.21; Ir(s) 3.45 1.17 -0.10"}, "run_times": ["a search for a fragment's poses with the learned potential PET-MAD (82 atoms): 901 s on 16 vCPUs (AMD EPYC).", "relaxations with a learned potential, and not DFT (82 atoms): 57 s on one shared H100.", "rev-vdW-DF2 relaxation of a slab, 5 runs (64 to 82 atoms): 18 to 439 s each on 16 vCPUs (AMD EPYC, Intel Xeon).", "rev-vdW-DF2 single point on a slab, with a search for lower electronic states, 4 runs (64 to 82 atoms): 13 to 563 s each on 16 vCPUs (AMD EPYC, Intel Xeon).", "r²SCAN+rVV10 single point on a slab, with a search for lower electronic states, 2 runs (64 to 82 atoms): 79 to 105 s each on 16 vCPUs (AMD EPYC).", "optB88-vdW single point on a slab, with a search for lower electronic states, 2 runs (64 to 82 atoms): 30 to 35 s each on 16 vCPUs (AMD EPYC).", "RPBE single point on a slab, with a search for lower electronic states, 2 runs (64 to 82 atoms): 19 to 27 s each on 16 vCPUs (AMD EPYC).", "rev-vdW-DF2 force constants of an adsorbate by finite differences in the DFT code, 3 runs (82 atoms): 409 to 498 s each on 16 vCPUs (AMD EPYC)."]}